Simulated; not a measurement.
{"formula": "Ba3CoRu2O9", "space_group": "P-3m1", "property": "lattice thermal conductivity", "of": {"temperature_K": 600}, "method": {"name": "the phonons' Boltzmann equation with three-phonon, four-phonon and isotope scattering but none by spins, and wave-like tunnelling between branches, on forces from r²SCAN+U", "program": "The DFT code, phono3py 4.13 and FourPhonon 1.3, with our own scripts for the force constants", "known_error": "In our test of r²SCAN near 300 K on 44 crystals that are bonded in three dimensions, it lay typically 13% above single crystals' measured values and 50% above polycrystals', and one in ten was off by a factor of 2. None of those was a metal or a magnet, or held hydrogen."}, "notes": ["The crystal is taken as perfectly ordered, and any mixing of its elements on one kind of site, as in a solid solution, would usually lower the conductivity, and greatly if their masses differ widely.", "The conductivity is a mean over directions, for the perfect lattice as it is at 0 K, whether or not that survives to this temperature.", "The force constants were fitted to the forces in 44 randomly displaced supercells, with Born charges found by perturbation theory with PBEsol+U, on the crystal as relaxed in that, with a U of 3.32 eV on Co and 3.5 eV on Ru.", "The strongest bonds set the cubic forces' share, which says little of a loosely held atom.", "The carriers' medians are weighted by the heat that each mode carries, and that of the free path needn't be the product of the other two. These medians follow whichever modes still carry the heat, so more scattering can raise them.", "Branches are counted from the lowest at each wavevector.", "The phonons' mesh has 567 wavevectors, and a listed mode's share of the heat is that of all its equivalent wavevectors together. The modes nearest Γ also stand for the longer waves that the mesh misses, so their shares, and those of the lowest frequencies, depend on the mesh.", "Tunnelling between branches is in the conductivity, and is left out of the shares of the heat and of the medians.", "An element's sites are numbered in the order in which the structure lists them.", "The heat capacity and the diffusivity too are the vibrations' alone.", "Wavevectors q are in the reciprocal axes of the conventional cell.", "The remaining notes are on the crystal's structure and ground state.", "r²SCAN+U can choose the wrong magnetic order, or give one to a crystal that really has none."], "caution": "The crystal's structure or ground state is in some doubt; see the notes after the results.", "values": {"conductivity_W_per_m_K": 3.3, "conductivity_by_axis_W_per_m_K": {"a": 3.4, "b": 3.4, "c": 3.0}, "isotopically_pure_conductivity_W_per_m_K": 3.3, "conductivity_in_100_nm_grains_W_per_m_K": 2.7, "conductivity_by_axis_within_one_100_nm_grain_W_per_m_K": {"a": 2.7, "b": 2.7, "c": 2.5}, "frequency_below_which_heat_is_carried_in_100_nm_grains_cm-1": {"50%": 80, "90%": 242}, "percent_of_heat_by_the_lowest_three_branches_in_100_nm_grains": 63, "lattice_thermal_diffusivity_mm2_per_s": 1.1, "isochoric_heat_capacity_MJ_per_m3_K": 3.0, "heat_carriers": {"median_free_path_nm": 16, "median_speed_km_per_s": 3.0, "median_lifetime_ps": 4.6, "percent_of_heat_capacity_that_carries_half_the_heat": 0.7}, "frequency_below_which_heat_is_carried_cm-1": {"50%": 67, "90%": 201}, "percent_of_heat_by_frequency_cm-1": {"0 to 50": 33, "50 to 100": 39, "100 to 150": 7, "150 to 200": 11, "200 to 250": 3, "250 to 300": 1, "300 to 350": 1, "over 350": 5}, "percent_of_heat_by_branch": {"1": 19, "2": 24, "3": 28, "4": 1, "5": 2, "6": 1, "7 to 45": 25}, "modes_that_carry_the_most_heat": [{"branch": 3, "at": "q = (1/9, 0, 0)", "equivalent_wavevectors": 6, "frequency_cm-1": 46, "speed_km_per_s": 5.9, "lifetime_ps": 17, "percent_of_heat": 8.8}, {"branch": 3, "at": "q = (1/9, 0, 1/7)", "equivalent_wavevectors": 6, "frequency_cm-1": 61, "speed_km_per_s": 5.6, "lifetime_ps": 9.1, "percent_of_heat": 3.6}, {"branch": 2, "at": "q = (1/9, 0, 0)", "equivalent_wavevectors": 6, "frequency_cm-1": 26, "speed_km_per_s": 3.4, "lifetime_ps": 19, "percent_of_heat": 3.5}, {"branch": 3, "at": "q = (0, 0, 1/7)", "equivalent_wavevectors": 2, "frequency_cm-1": 42, "speed_km_per_s": 6.0, "lifetime_ps": 19, "percent_of_heat": 3.4}, {"branch": 2, "at": "q = (0, 1/9, 1/7)", "equivalent_wavevectors": 6, "frequency_cm-1": 36, "speed_km_per_s": 3.5, "lifetime_ps": 17, "percent_of_heat": 2.7}, {"branch": 3, "at": "q = (0, 1/9, 1/7)", "equivalent_wavevectors": 6, "frequency_cm-1": 57, "speed_km_per_s": 5.3, "lifetime_ps": 7.2, "percent_of_heat": 2.6}, {"branch": 1, "at": "q = (0, 1/9, 1/7)", "equivalent_wavevectors": 6, "frequency_cm-1": 36, "speed_km_per_s": 3.4, "lifetime_ps": 17, "percent_of_heat": 2.6}, {"branch": 2, "at": "q = (1/9, 0, 1/7)", "equivalent_wavevectors": 6, "frequency_cm-1": 36, "speed_km_per_s": 3.5, "lifetime_ps": 15, "percent_of_heat": 2.4}], "heat_capacity_weighted_anharmonic_linewidth_percent_of_frequency": 3.8, "cubic_forces_at_classical_thermal_displacements_percent_of_harmonic": 24, "four_phonon_percent_of_heat_carrying_phonons_scattering": 9, "tunnelling_percent_of_conductivity": 17}, "structure": {"cell": {"a": 5.693, "c": 6.98}, "sites": [["Ba", "1a", 0, 0, 0], ["Ba", "2d", "1/3", "2/3", 0.3363], ["Co", "1b", 0, 0, 0.5], ["Ru", "2d", "1/3", "2/3", 0.8309], ["O", "3e", 0.5, 0, 0], ["O", "6i", 0.1731, 0.8269, 0.6756]], "relaxed_in": "r²SCAN+U (U = 2.3 eV on Co)", "starting_structure": "a calculated one from the Alexandria database"}, "ground_state": {"method": "r²SCAN+U", "program": "dft", "energy_above_hull_meV_per_atom": 10, "magnetic_order": "antiferromagnetic"}, "notes_on_the_results": {"notes": ["The forces are those of the antiferromagnetic state that was calculated, at 0 K. Its spins or orbitals then have less symmetry than the crystal, so the fit averages the force constants over their domains, and misses the harmonic forces by 1.1%. Heat that the spins carry is left out, and so is their scattering of phonons. That scattering would lower the lattice's part, above all where the spins are disordered. In our test at 300 K, MnF₂, MnO and MnTe, and NiO and Fe₂O₃ with a U, came out at 0.7 to 1.4 times their measured conductivities, but Cr₂O₃ at 3.4 times.", "The conductivity would be 8% higher without four-phonon scattering, and 1% higher in the relaxation-time approximation.", "Our own correction for the longest sound waves, which phono3py's mesh samples poorly, gives 12% of the conductivity.", "The grains' walls are taken to scatter every phonon. The conductivity in grains includes 0.55 W/(m K) of tunnelling, which was calculated again with the walls' scattering added to the modes' widths. The values by axis within one grain include tunnelling.", "Tunnelling isn't calculated again for the mean values without four-phonon scattering and with one isotope of each element, but is held at 0.55 W/(m K).", "By the fitted force constants, the lowest optical mode at Γ is 111 cm⁻¹, moving the atoms mostly perpendicular to c, with 92% of its kinetic energy on Ba (92% on Ba2); and the lowest mode of the waves that double the cell, at A, is 65 cm⁻¹, moving the atoms mostly perpendicular to c, with 57% of its kinetic energy on Ba (36% on Ba1 and 21% on Ba2), 26% on Ru and 17% on O. A mode can be low because its atoms are heavy, so these shares needn't show which atom is held most loosely.", "A separate calculation of its harmonic spectrum, by frozen waves, found no imaginary mode at its own wavevectors.", "The remaining notes are on the crystal's structure and ground state.", "The crystal lies 10 meV per atom above another structure of this formula, one from the Materials Project in space group P6_3/mmc.", "The crystal has moments on Ru, which has no U, and in our tests on such compounds the gap in r²SCAN+U was typically a third of HSE06's.", "The ground state leaves out spin–orbit coupling, which is strong on Ru, and can change or remove the moments, and with them the order and any gap."]}, "run_times": {"this_property": ["Drawing of randomly displaced supercells: 3 s on 4 vCPUs (AMD EPYC).", "r²SCAN+U single point, 48 runs (spin-polarised): from 92 s (90 atoms, 2×2×2 k-mesh) to 41 min (150 atoms, 6 k-points) on 16 vCPUs, summing to 5.9 h.", "PBEsol+U single point, 2 runs (30 atoms, 24 k-points, spin-polarised): 31 to 43 s each on 4 vCPUs (Intel Xeon).", "PBEsol+U search for the lowest filling of the orbitals (30 atoms, 9 k-points, spin-polarised, light settings): 3.9 min on 4 vCPUs (Intel Xeon).", "PBEsol+U relaxation, 2 runs (30 atoms, spin-polarised): 31 s (24 k-points, 7 steps) and 48 s (120 k-points, 2 steps) on 16 vCPUs (Intel Xeon).", "PBEsol+U single point with band energies, 3 runs (30 atoms, 120 k-points, spin-polarised): from 43 s (bands at 64 k-points) to 93 s (bands at 27 k-points) on 16 vCPUs (Intel Xeon), summing to 3.0 min.", "PBEsol+U DFPT permittivity and Born charges with their ground state (30 atoms, 72 k-points, further k-points of its own for the field's response, spin-polarised): 9.2 min on 16 vCPUs (Intel Xeon).", "phono3py and FourPhonon, phonon Boltzmann transport with three-phonon scattering and randomly sampled four-phonon processes, after a fit of force constants to given forces (15 atoms, 567 three-phonon q-points): 3.9 min on 16 vCPUs (AMD EPYC).", "Together these used 100 vCPU-hours."]}}